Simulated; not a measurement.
{"formula": "C", "space_group": "P6_3/mmc", "property": "relaxed structure and ground state", "method": {"name": "vdW-DF3-opt2", "program": "VASP 6.6.1", "in_general": "The crystal is relaxed with density functional theory in VASP, a plane-wave PAW code, using vdW-DF3-opt2, a nonlocal van der Waals functional, with spin. DFT starts from a learned potential's guess (PET-MAD or PET-OMat) where that lies near the starting structure, and from the starting structure too where the guess goes far. A few collinear magnetic orders are tried wherever a moment survives, and the relaxation keeps the starting symmetry unless such an order lowers it. All this is at 0 K, for perfectly ordered crystals, without zero-point energy, spin–orbit coupling or a Hubbard U. VASP gives the energies, forces and stresses, and our own optimiser moves the atoms and the cell, with the stress corrected for the finite cutoff."}, "values": {"volume_Å3_per_atom": 8.67, "density_g_per_cm3": 2.3, "formation_energy_eV_per_atom": 0.0, "band_gap_eV": 0.0, "magnetic_order": "none"}, "structure": {"cell": {"a": 2.463, "c": 6.601}, "sites": [["C", "2b", 0, 0, 0.25], ["C", "2c", "1/3", "2/3", 0.25]], "relaxed_in": "vdW-DF3-opt2", "starting_structure": "a measured one from the Crystallography Open Database", "before_relaxation": {"space_group": "P6_3/mmc", "cell": {"a": 2.464, "c": 6.711}, "sites": [["C", "2b", 0, 0, 0.25], ["C", "2c", "1/3", "2/3", 0.25]]}}, "measured": ["Measured at an unlisted temperature: a = 2.464 Å and c = 6.711 Å (Trucano and Chen, Nature, 1975; COD 9011577). The relaxed volume is 1.7% smaller."], "notes_on_the_results": {"notes": ["Relaxed C: space group P6_3/mmc, 4 atoms in the primitive cell, 8.67 Å³ per atom, 2.30 g/cm³", "Neighbours: C1 has 3 C at 1.42 Å. C2 has 3 C at 1.42 Å.", "The strongest bonds, judged by their lengths, form layers, and the shortest contact between those is C–C at 3.30 Å.", "DFT ends in this structure both from the starting structure and from a learned potential's guess.", "Formation energy: 0.000 eV per atom, from graphite (space group P6_3/mmc).", "Magnetism: no moments survive from a start with parallel spins.", "Band gap (vdW-DF3-opt2): none, as the valence and conduction bands overlap, by at least 0.04 eV. The density of states at the Fermi level, averaged over about 0.1 eV, is under 0.02 per eV per atom."]}, "run_times": {"this_calculation": ["VASP, vdW-DF3-opt2 single point, 2 runs (4 atoms, 192 k-points, spin-polarised, light settings): 10 to 14 s each on 16 vCPUs (AMD EPYC).", "The learned potential PET-OMat, finite-difference Hessian to precondition DFT's relaxation, 5 runs (4 atoms): 8 to 12 s each on 4 vCPUs (AMD EPYC), summing to 52 s.", "VASP, vdW-DF3-opt2 relaxation, 5 runs (4 atoms): from 18 s (192 k-points, 3 steps) to 66 s (3,872 k-points, 3 steps) on 16 vCPUs (AMD EPYC), summing to 3.0 min.", "VASP, vdW-DF3-opt2 single point with band energies (4 atoms, 845 k-points, bands at 1,042 k-points): 52 s on 16 vCPUs (AMD EPYC).", "Together these used 73 vCPU-minutes."]}}